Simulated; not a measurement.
{"formula": "Zn4Ta2O9", "space_group": "P-3c1", "property": "electric field gradients and quadrupole couplings", "method": {"name": "r²SCAN", "program": "dft", "known_error": "In our tests on 74 crystals, 83 quadrupole couplings of various elements lay typically 10% from the measured ones, and within 25% four times in five, though small ones can be far off."}, "notes": ["The gradients are for atoms at rest. Vzz is the tensor's principal value of largest size. A coupling is the size of eQVzz/h, for the isotope's tabulated quadrupole moment Q (Stone, IAEA, INDC(NDS)-0833, 2021). A site's number counts its element's sites in the structure's order.", "Spin–orbit coupling is left out, which can move the gradients at and beside Ta. In our tests it moved some heavy elements' by next to nothing, and Bi's in Bi₂Se₃ by over half.", "The remaining notes are on the crystal's structure and ground state.", "In a wide-gap oxide of Ti, V, Nb, Ta, Mo or W, the gap in r²SCAN is typically 0 to 15% below the measured edge of absorption, by our tests."], "caution": "Some of these results are doubtful; see the notes after them.", "values": {"sites": {"Zn1": {"Vzz_1e21_V_per_m2": 0.72, "asymmetry": 0.0, "Vzz_axis": "along c", "isotope": "67Zn", "quadrupole_coupling_size_MHz": 2.12, "highest_NQR_line_MHz": 0.637}, "Zn2": {"Vzz_1e21_V_per_m2": 4.6, "asymmetry": 0.0, "Vzz_axis": "along c", "isotope": "67Zn", "quadrupole_coupling_size_MHz": 13.6, "highest_NQR_line_MHz": 4.07}, "Ta": {"Vzz_1e21_V_per_m2": 15.8, "asymmetry": 0.0, "isotope": "181Ta", "quadrupole_coupling_size_MHz": 1207, "highest_NQR_line_MHz": 259}, "O1": {"Vzz_1e21_V_per_m2": -3.9, "asymmetry": 0.08, "isotope": "17O", "quadrupole_coupling_size_MHz": 2.41, "highest_NQR_line_MHz": 0.723}, "O2": {"Vzz_1e21_V_per_m2": -2.87, "asymmetry": 0.82, "isotope": "17O", "quadrupole_coupling_size_MHz": 1.78, "highest_NQR_line_MHz": 0.484}}}, "structure": {"cell": {"a": 5.172, "c": 14.151}, "sites": [["Zn", "4d", "1/3", "2/3", 0.0159], ["Zn", "4d", "1/3", "2/3", 0.3011], ["Ta", "4c", 0, 0, 0.1408], ["O", "6f", 0.2859, 0, 0.25], ["O", "12g", 0.022, 0.3415, 0.9158]], "relaxed_in": "r²SCAN", "starting_structure": "a calculated one from the Materials Project"}, "ground_state": {"method": "r²SCAN", "program": "dft", "energy_above_hull_meV_per_atom": 31, "magnetic_order": "none"}, "notes_on_the_results": {"notes": ["Where the asymmetry is near 1, Vzz's sign and axis say little."]}, "run_times": {"this_property": ["r²SCAN single point with electric field gradients (30 atoms, 144 k-points): 11 s on 16 vCPUs (AMD EPYC)."]}}